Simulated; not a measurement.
{"series": "Ions by the loss of NH3 from GaHₙ(NH3), in the gas", "what_changes": "the number of H ligands, n", "about": "These values are gathered from the members' own records, and the series may have further members that aren't given here. A pair of members is compared in the methods that have both. The methods disagree on it if two put it in opposite orders, each by more than any stated margin, and it's otherwise too close to tell if one is within that margin. Signs are counted likewise. A percentage is null where the mean size is within the margin. Agreement between methods doesn't show that they're right.", "quantities": [{"quantity": "the threshold at 0 K of dissociative ionisation, in eV", "methods_and_checks": ["A threshold is the least energy that an electron has to bring for the parts at rest, with no barrier or resonance calculated, and a negative one means that the step gives out energy. Single points in PySCF, in a triple-zeta basis with diffuse functions (quadruple zeta for CCSD(T)), on ωB97X-D3(BJ) structures, with a shared spin–orbit shift and, unless the value is vertical, zero-point energy. A member may never have been made. Each ion has the lowest form that any start reached. Other isomers weren't searched for, and may lie lower. The check that follows covers only the members that are marked as within it. On 16 measured thresholds of dissociative ionisation (of halomethanes, three hydrides and three carbonyls), ωB97M-V is off by a mean of 0.25 eV (2.1%), which passes the limit of 3% that was set beforehand, as do its trends."], "members": [{"member": "e⁻ + Ga(NH3) → Ga⁺ + NH3 + 2 e⁻", "ωB97M-V": 6.23, "PBE0-D3(BJ)": 6.44, "r²SCAN-D4": 6.59, "B2GP-PLYP-D3(BJ)": 6.3, "CCSD(T)": 6.29}, {"member": "e⁻ + GaH(NH3) → GaH⁺ + NH3 + 2 e⁻", "ωB97M-V": 8.82, "PBE0-D3(BJ)": 8.79, "r²SCAN-D4": 8.81, "B2GP-PLYP-D3(BJ)": 8.75, "CCSD(T)": 8.85}, {"member": "e⁻ + GaH2(NH3) → GaH2⁺ + NH3 + 2 e⁻", "ωB97M-V": 7.62, "PBE0-D3(BJ)": 7.76, "r²SCAN-D4": 7.92, "B2GP-PLYP-D3(BJ)": 7.65, "CCSD(T)": 7.7}, {"member": "e⁻ + GaH3(NH3) → GaH3⁺ (as loosely held pieces) + NH3 + 2 e⁻", "note": "GaH3⁺ has 1 stretched or broken Ga–H bond (2.17 Å). Without the long bond, its pieces are GaH2 (Hirshfeld charge +0.82) and H (Hirshfeld charge +0.18). So this value isn't comparable with an intact ion's.", "ωB97M-V": 11.05, "PBE0-D3(BJ)": 10.93, "r²SCAN-D4": 11.04, "B2GP-PLYP-D3(BJ)": 10.96, "CCSD(T)": 11.12}], "agreement": {"margin": 0.05, "all methods": {"on_each_member's_sign": {"agree": 4, "disagree": 0}, "on_each_pair's_order": {"agree": 6, "disagree": 0}}, "PBE0-D3(BJ) against ωB97M-V": {"on_each_member's_sign": {"agree": 4, "disagree": 0}, "on_each_pair's_order": {"agree": 6, "disagree": 0}, "mean_difference": 0.05, "mean_absolute_difference_as_percent_of_the_mean_size": 1.5, "mean_absolute_difference_in_changes_between_members_as_percent_of_their_mean_size": 7.4}, "r²SCAN-D4 against ωB97M-V": {"on_each_member's_sign": {"agree": 4, "disagree": 0}, "on_each_pair's_order": {"agree": 6, "disagree": 0}, "mean_difference": 0.16, "mean_absolute_difference_as_percent_of_the_mean_size": 2.0, "mean_absolute_difference_in_changes_between_members_as_percent_of_their_mean_size": 9.1}, "B2GP-PLYP-D3(BJ) against ωB97M-V": {"on_each_member's_sign": {"agree": 4, "disagree": 0}, "on_each_pair's_order": {"agree": 6, "disagree": 0}, "mean_difference": -0.015, "mean_absolute_difference_as_percent_of_the_mean_size": 0.8, "mean_absolute_difference_in_changes_between_members_as_percent_of_their_mean_size": 3.7}, "CCSD(T) against ωB97M-V": {"on_each_member's_sign": {"agree": 4, "disagree": 0}, "on_each_pair's_order": {"agree": 6, "disagree": 0}, "mean_difference": 0.06, "mean_absolute_difference_as_percent_of_the_mean_size": 0.7, "mean_absolute_difference_in_changes_between_members_as_percent_of_their_mean_size": 1.0}}}, {"quantity": "the threshold at 0 K of dissociative attachment, with the electron on what remains, in eV", "methods_and_checks": ["A threshold is the least energy that an electron has to bring for the parts at rest, with no barrier or resonance calculated, and a negative one means that the step gives out energy. Single points in PySCF, in a triple-zeta basis with diffuse functions (quadruple zeta for CCSD(T)), on ωB97X-D3(BJ) structures, with a shared spin–orbit shift and, unless the value is vertical, zero-point energy. A member may never have been made. Each ion has the lowest form that any start reached. Other isomers weren't searched for, and may lie lower. Thresholds of attachment aren't checked against measurements."], "members": [{"member": "e⁻ + Ga(NH3) → Ga⁻ + NH3", "note": "One determinant may give only part of the spin–orbit lowering of the free Ga⁻, so thresholds that produce it may be too high.", "ωB97M-V": 0.14, "PBE0-D3(BJ)": 0.07, "r²SCAN-D4": 0.01, "B2GP-PLYP-D3(BJ)": 0.18, "CCSD(T)": 0.06}, {"member": "e⁻ + GaH(NH3) → GaH⁻ + NH3", "ωB97M-V": 0.32, "PBE0-D3(BJ)": 0.23, "r²SCAN-D4": 0.16, "B2GP-PLYP-D3(BJ)": 0.33, "CCSD(T)": 0.25}, {"member": "e⁻ + GaH2(NH3) → GaH2⁻ + NH3", "ωB97M-V": -0.52, "PBE0-D3(BJ)": -0.4, "r²SCAN-D4": -0.34, "B2GP-PLYP-D3(BJ)": -0.38, "CCSD(T)": -0.49}, {"member": "e⁻ + GaH3(NH3) → GaH3⁻ + NH3", "ωB97M-V": 0.55, "PBE0-D3(BJ)": 0.49, "r²SCAN-D4": 0.43, "B2GP-PLYP-D3(BJ)": 0.61, "CCSD(T)": 0.54}], "agreement": {"margin": 0.05, "all methods": {"on_each_member's_sign": {"agree": 3, "disagree": 0, "too_close_to_tell": 1}, "on_each_pair's_order": {"agree": 6, "disagree": 0}}, "PBE0-D3(BJ) against ωB97M-V": {"on_each_member's_sign": {"agree": 4, "disagree": 0}, "on_each_pair's_order": {"agree": 6, "disagree": 0}, "mean_difference": -0.025, "mean_absolute_difference_as_percent_of_the_mean_size": 22.2, "mean_absolute_difference_in_changes_between_members_as_percent_of_their_mean_size": 18.9}, "r²SCAN-D4 against ωB97M-V": {"on_each_member's_sign": {"agree": 3, "disagree": 0, "too_close_to_tell": 1}, "on_each_pair's_order": {"agree": 6, "disagree": 0}, "mean_difference": -0.0575, "mean_absolute_difference_as_percent_of_the_mean_size": 38.6, "mean_absolute_difference_in_changes_between_members_as_percent_of_their_mean_size": 30.4}, "B2GP-PLYP-D3(BJ) against ωB97M-V": {"on_each_member's_sign": {"agree": 4, "disagree": 0}, "on_each_pair's_order": {"agree": 6, "disagree": 0}, "mean_difference": 0.0625, "mean_absolute_difference_as_percent_of_the_mean_size": 16.3, "mean_absolute_difference_in_changes_between_members_as_percent_of_their_mean_size": 12.1}, "CCSD(T) against ωB97M-V": {"on_each_member's_sign": {"agree": 4, "disagree": 0}, "on_each_pair's_order": {"agree": 6, "disagree": 0}, "mean_difference": -0.0325, "mean_absolute_difference_as_percent_of_the_mean_size": 12.4, "mean_absolute_difference_in_changes_between_members_as_percent_of_their_mean_size": 11.5}}}]}